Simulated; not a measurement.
{"material": "CaNiGeH", "space_group": "P4/nmm (129)", "method": "Plane-wave PAW DFT in our DFT code, on a perfect, fully ordered crystal, which may really be disordered, or stable only at another pressure or temperature. The main method, r²SCAN, relaxed it at 0 K within its space group, and searched its primitive cell for a lower electronic or magnetic state. Its Fermi surface is in r²SCAN, PBEsol, LAK (the meta-GGA of Lebeda, Aschebrock and Kümmel), HSE06 and r²SCAN with spin–orbit coupling, all from that structure and any moments, with no further search. Spin–orbit coupling is left out unless it's named. The interpolated bands were cut into sheets at a row of energies, for a thermal mean at 295 K, and Chambers's formula was summed over the electrons' semiclassical orbits on them, without magnetic breakdown. Except in any section on phonons, the scattering isn't calculated. Every state is assumed to have either the same mean free path λ or the same relaxation time, whose size then cancels from the weak-field Hall coefficient. The Hall tensors for assumed scattering in r²SCAN, PBEsol, LAK, HSE06 and r²SCAN with spin–orbit coupling, at 295 and 0 K, and any bands' parts of them, come instead from further runs, in which our own code summed the weak-field limit of Chambers's formula over the sheets' triangles, with no orbits. Those sheets were cut at the usual accuracy.", "definitions": "The Hall tensor R is that of E = (R B) × J, and is negative for electrons. Its mean is a third of its trace. The Hall density is 1/|eR|, from that mean, and counts the carriers only for a single round pocket. ρλ is the resistivity times an equal path, and its mean is that of the mean conductivity. The Hall mobility is the size of the mean R over the mean resistivity, so in an anisotropic metal it mixes directions. It's left out where the anisotropy is extreme, or puts it above the mobility for every choice of axes. The ballistic conductance is per area of the named plane. x lies along a, y in the plane of a and b, and z at right angles to both.", "tests": "Our tests, as shares of a Hall tensor's largest component (or of 0.5e-10 m³/C, if that is more), for assumed scattering: in the main method, finer meshes and sheets moved about 4,000 metals' tensors at 0 K by a median 0.3%, about one in 100 by over 10%, and the worst by 56%. Our own sum over the triangles stands in for the orbits where the usual sheets failed, where ρλ differs over tenfold between directions, or where the tensors at 0 and 295 K lie very far apart. In PBEsol, VASP with BoltzTraP2 repeated 131 cells of up to 8 atoms within a median 2.5% for equal paths and 5% for equal times, though a tenth were over about 20% off, and the worst 73%. The finer settings moved the mean transverse magnetoresistance at 100 T nm by a median 0.3% of itself and up to 20%, where it's over 0.001%. HSE06's k-mesh is twice as coarse as the others', and neither it nor the phonons' meshes were tested.", "lab_check": "Our Hall coefficients missed their lab check, which was fixed beforehand for equal paths. In 15 nonmagnetic compounds at room temperature, two of them silicides and none an aluminide, the main method's differed from the measured ones by a median 59%, with one sign wrong, and 5 of 14 elements' signs were wrong too. For equal times the compounds' differed by 57%, with no sign wrong. With the phonons' own scattering they differed by 39%, with no sign wrong, in the 14 that gave a value. Most of the measurements are of films or were read off figures, and three doubtful ones were left out. Other studies of three of our worst misses, which we looked for only afterwards, differ from those used by up to tenfold and lie nearer to ours, so these figures may overstate our errors up to twofold.", "doubts": ["Some of these results are doubtful; see the notes after them."], "with_the_phonons'_scattering": "Its phonons weren't calculated, so its stability is unchecked too.", "Hall_coefficient_at_295_K_for_assumed_scattering_1e-10_m3_C": {"r²SCAN": {"equal_mean_free_paths": {"field along a": 5.33, "field along c": -0.806, "mean": 3.29}, "equal_relaxation_times": {"field along a": 2.11, "field along c": -0.953, "mean": 1.09}}, "PBEsol": {"equal_mean_free_paths": {"field along a": 4.51, "field along c": -0.789, "mean": 2.75}, "equal_relaxation_times": {"field along a": 2.16, "field along c": -0.87, "mean": 1.15}}, "LAK": {"equal_mean_free_paths": {"field along a": 5.3, "field along c": -0.801, "mean": 3.26}, "equal_relaxation_times": {"field along a": 2.16, "field along c": -0.973, "mean": 1.11}}, "HSE06": {"equal_mean_free_paths": {"field along a": 5.83, "field along c": -0.835, "mean": 3.61}, "equal_relaxation_times": {"field along a": 1.76, "field along c": -0.725, "mean": 0.931}}, "r²SCAN with spin–orbit coupling": {"equal_mean_free_paths": {"field along a": 4.94, "field along c": -0.827, "mean": 3.02}, "equal_relaxation_times": {"field along a": 1.96, "field along c": -0.955, "mean": 0.985}}}, "its_mean_for_equal_paths": {"sign": "All 5 methods with a value have it positive, though they share that assumption.", "range_across_methods_1e-10_m3_C": 0.86, "as_percent_of_their_mean_size": 27.0}, "from_that_mean": {"r²SCAN": {"sign": "as of holes", "Hall_density_1e22_per_cm3": 1.9, "Hall_density_per_atom": 0.29, "Hall_mobility_for_each_nm_of_path_cm2_V_s": 2.12}, "PBEsol": {"sign": "as of holes", "Hall_density_1e22_per_cm3": 2.27, "Hall_density_per_atom": 0.348, "Hall_mobility_for_each_nm_of_path_cm2_V_s": 1.8}, "LAK": {"sign": "as of holes", "Hall_density_1e22_per_cm3": 1.91, "Hall_density_per_atom": 0.292, "Hall_mobility_for_each_nm_of_path_cm2_V_s": 2.11}, "HSE06": {"sign": "as of holes", "Hall_density_1e22_per_cm3": 1.73, "Hall_density_per_atom": 0.264, "Hall_mobility_for_each_nm_of_path_cm2_V_s": 2.28}, "r²SCAN with spin–orbit coupling": {"sign": "as of holes", "Hall_density_1e22_per_cm3": 2.07, "Hall_density_per_atom": 0.316, "Hall_mobility_for_each_nm_of_path_cm2_V_s": 1.94}}, "by_band_in_r²SCAN_for_equal_paths": {"about": "The bands near the Fermi level, upwards in energy, but for those with next to no part. Two that a screw axis sticks together on a face of the zone count as one.", "bands": [{"percent_of_the_conductivity": 0.1, "part_of_the_mean_Hall_coefficient_1e-10_m3_C": 0.261}, {"percent_of_the_conductivity": 70.3, "part_of_the_mean_Hall_coefficient_1e-10_m3_C": 3.69}, {"percent_of_the_conductivity": 29.6, "part_of_the_mean_Hall_coefficient_1e-10_m3_C": -0.663}]}, "magnetoresistance": {"about": "The rise of the resistivity in a field, in % and to no finer than 0.001, for equal paths. It depends only on the field times the path. A mean is over fields and currents along x, y and z. These values have no lab check.", "transverse_mean": {"r²SCAN": {"100 T nm": 0.98, "1000 T nm": 47.0}, "PBEsol": {"100 T nm": 0.97, "1000 T nm": 38.0}, "LAK": {"100 T nm": 0.94, "1000 T nm": 46.0}, "HSE06": {"100 T nm": 1.2, "1000 T nm": 57.0}, "r²SCAN with spin–orbit coupling": {"100 T nm": 1.1, "1000 T nm": 47.0}}, "longitudinal_mean": {"r²SCAN": {"100 T nm": 0.092, "1000 T nm": 2.0}, "PBEsol": {"100 T nm": 0.17, "1000 T nm": 2.8}, "LAK": {"100 T nm": 0.089, "1000 T nm": 1.9}, "HSE06": {"100 T nm": 0.079, "1000 T nm": 2.3}, "r²SCAN with spin–orbit coupling": {"100 T nm": 0.09, "1000 T nm": 1.8}}, "in_r²SCAN_at_100_T_nm": {"field along x": {"current along x": 0.021, "current along y": 0.066, "current along z": 2.6}, "field along y": {"current along x": 0.066, "current along y": 0.021, "current along z": 2.6}, "field along z": {"current along x": 0.25, "current along y": 0.25, "current along z": 0.23}}}, "Fermi_surface": {"r²SCAN": {"rho_lambda_1e-16_ohm_m2": {"along a": 10.7, "along c": 166.0, "mean": 15.5}, "mean_speed_1e5_m_s": 5.9, "ballistic_conductance_1e15_S_m2": {"(001)": 0.0667, "(100)": 0.612, "(110)": 0.589, "(101)": 0.555, "(111)": 0.56}}, "PBEsol": {"rho_lambda_1e-16_ohm_m2": {"along a": 10.6, "along c": 120.0, "mean": 15.2}, "mean_speed_1e5_m_s": 5.67, "ballistic_conductance_1e15_S_m2": {"(001)": 0.0838, "(100)": 0.619, "(110)": 0.596, "(101)": 0.565, "(111)": 0.57}}, "LAK": {"rho_lambda_1e-16_ohm_m2": {"along a": 10.7, "along c": 161.0, "mean": 15.5}, "mean_speed_1e5_m_s": 5.85, "ballistic_conductance_1e15_S_m2": {"(001)": 0.0668, "(100)": 0.612, "(110)": 0.59, "(101)": 0.556, "(111)": 0.562}}, "HSE06": {"rho_lambda_1e-16_ohm_m2": {"along a": 10.9, "along c": 213.0, "mean": 15.9}, "mean_speed_1e5_m_s": 7.52, "ballistic_conductance_1e15_S_m2": {"(001)": 0.0611, "(100)": 0.606, "(110)": 0.576, "(101)": 0.548, "(111)": 0.547}}, "r²SCAN with spin–orbit coupling": {"rho_lambda_1e-16_ohm_m2": {"along a": 10.7, "along c": 164.0, "mean": 15.6}, "mean_speed_1e5_m_s": 5.88, "ballistic_conductance_1e15_S_m2": {"(001)": 0.0672, "(100)": 0.609, "(110)": 0.588, "(101)": 0.553, "(111)": 0.56}}}, "at_0_K": {"Hall_coefficient_1e-10_m3_C": {"r²SCAN": {"equal_mean_free_paths": {"field along a": 5.4, "field along c": -0.805, "mean": 3.33}, "equal_relaxation_times": {"field along a": 2.11, "field along c": -0.951, "mean": 1.09}}}, "largest_change_of_a_component_with_finer_meshes_and_sheets_in_r²SCAN": {"equal_mean_free_paths": {"1e-10_m3_C": 0.0, "percent_of_the_largest_component": 0.0}, "equal_relaxation_times": {"1e-10_m3_C": 0.004, "percent_of_the_largest_component": 0.2}}}, "copper_calculated_likewise": {"Hall_coefficient_at_295_K_1e-10_m3_C": {"with_the_phonons'_scattering": {"r²SCAN": -0.399, "PBEsol": -0.389, "RPBE": -0.477}, "equal_mean_free_paths": {"r²SCAN": -0.357, "PBEsol": -0.358, "LAK": -0.35, "HSE06": -0.375}, "equal_relaxation_times": {"r²SCAN": -0.452, "PBEsol": -0.453, "LAK": -0.444, "HSE06": -0.472}}, "transverse_magnetoresistance_at_100_T_nm_percent": {"r²SCAN": 0.027, "PBEsol": 0.027, "LAK": 0.027, "HSE06": 0.028}}, "structure_in_r²SCAN": {"conventional_cell": {"lengths_A": [3.9528, 3.9528, 7.8247], "angles_deg": [90.0, 90.0, 90.0]}, "primitive_vectors_A": [[3.9528, 0.0, 0.0], [0.0, 3.9528, 0.0], [0.0, 0.0, 7.8247]], "fractional_sites": [["Ca", 0.5, 0.0, 0.3483], ["Ca", 0.0, 0.5, 0.6517], ["Ni", 0.0, 0.0, 0.0], ["Ni", 0.5, 0.5, 0.0], ["Ge", 0.5, 0.0, 0.8443], ["Ge", 0.0, 0.5, 0.1557], ["H", 0.0, 0.0, 0.5], ["H", 0.5, 0.5, 0.5]]}, "notes_on_the_results": {"doubts": ["In HSE06 the program warned of a possible lower state, with a gap or unpaired spins, though true metals can get that warning too. None was searched for.", "In r²SCAN its ρλ differs 16-fold between directions, so a polycrystal's Hall coefficient can lie far from this mean."]}, "run_times": ["r²SCAN relaxation of the crystal, with a search for lower electronic states, in our DFT code (8 atoms): 65 s on 32 vCPUs (AMD EPYC).", "r²SCAN Fermi sheets at 295 K, with their orbits in a magnetic field, in our DFT code (8 atoms): 134 s on 16 vCPUs (AMD EPYC).", "r²SCAN Fermi sheets at 0 K, with their orbits in a magnetic field, in our DFT code, 2 runs (8 atoms): 21 to 22 s each on 16 vCPUs (AMD EPYC, Intel Xeon).", "PBEsol Fermi sheets at 295 K, with their orbits in a magnetic field, in our DFT code (8 atoms): 139 s on 16 vCPUs (Intel Xeon).", "LAK Fermi sheets at 295 K, with their orbits in a magnetic field, in our DFT code (8 atoms): 135 s on 16 vCPUs (Intel Xeon).", "HSE06 Fermi sheets at 295 K, with their orbits in a magnetic field, in our DFT code (8 atoms): 578 s on 16 vCPUs (Intel Xeon).", "r²SCAN with spin–orbit coupling Fermi sheets at 295 K, with their orbits in a magnetic field, in our DFT code (8 atoms): 94 s on 16 vCPUs (Intel Xeon).", "r²SCAN Fermi sheets at 295 K, for the sum over their triangles, in our DFT code (8 atoms): 63 s on 16 vCPUs (AMD EPYC).", "PBEsol Fermi sheets at 295 K, for the sum over their triangles, in our DFT code (8 atoms): 104 s on 16 vCPUs (Intel Xeon).", "LAK Fermi sheets at 295 K, for the sum over their triangles, in our DFT code (8 atoms): 128 s on 16 vCPUs (Intel Xeon).", "HSE06 Fermi sheets at 295 K, for the sum over their triangles, in our DFT code (8 atoms): 167 s on 16 vCPUs (AMD EPYC).", "r²SCAN with spin–orbit coupling Fermi sheets at 295 K, for the sum over their triangles, in our DFT code (8 atoms): 714 s on 16 vCPUs (Intel Xeon).", "r²SCAN Fermi sheets at 0 K, for the sum over their triangles, in our DFT code (8 atoms): 50 s on 16 vCPUs (Intel Xeon)."]}